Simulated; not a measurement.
{"material": "Sr₀.₅Pb₀.₅SnO₃/LaInO₃ on NdScO₃(001)", "family": "junctions of perovskite oxides", "design": {"substrate": "NdScO3", "face": "001", "first": "Sr0.5Pb0.5SnO3", "second": "LaInO3"}, "junction": "Sr₀.₅Pb₀.₅SnO₃/LaInO₃ on NdScO₃(001)", "structure": "perovskite", "substrate": "NdScO₃", "face": "(001)", "method": {"program": "dft", "version": "0.2.0 for most permittivities and relaxations of superlattices", "settings": "PAW at 520 eV. Each layer is relaxed in r²SCAN as a strained bulk crystal. Its band edges are those of a dielectric-dependent hybrid, which is PBE0 with its share of exact exchange set once to the inverse of the layer's electronic permittivity in r²SCAN. r²SCAN adds the shifts from a finer k-mesh and from spin–orbit coupling. The potentials at the atoms of an r²SCAN superlattice line up the two layers, whose middles are held while the interfaces relax, and the barriers are the mean of its two interfaces'."}, "check_against_measurements": {"summary": "The barrier for holes was compared with five measured junctions (Schafranek et al., 2011; Treske et al., 2015; Baniecki et al., 2017; Kim et al., 2019; Hoffmann et al., 2026), which are too few for a verdict. Two of the five are photoemission values that their authors think 0.3 and 0.4 eV too small, and two more junctions were left out since laboratories disagree. Its mean error was 0.58 eV in a value, more than the measured values' mean size of 0.34 eV, and 0.43 eV in a change between two junctions, which beats predicting no change (0.73 eV) only through one of the five. Two barriers calculated as 1.1 eV were measured as 0.16 and 0.30 eV, and one calculated as −0.54 eV as 0.15 eV. HSE06, which hadn't been chosen beforehand, did better on the same five, with 0.37 eV in a value and 0.16 eV in a change. The barrier for electrons did worse than predicting no change, with a mean error of 1.2 eV on six junctions, whose values were derived from valence offsets and gaps, or from tunnelling fits that their authors call underestimates (Kim et al., 2017 and 2019; Cho et al., 2021). Alloys and the gaps are unchecked.", "properties": {"barrier for holes": {"bar": "missed, with too few cases, an error in a change of 0.43 eV, against a bar of 0.35 and 0.73 for predicting no change, and an error in a value of 0.58 eV, against a bar of 0.17", "least_change_taken_as_resolved": "0.75 eV"}}, "failed": {"barrier for electrons": "an error in a change of 0.83 eV, against a bar of 0.13 and 0.27 for predicting no change"}}, "warnings": "An alloy is one small ordered cell, the interfaces are undoped, and the atoms don't vibrate. Whether a layer could be grown, or would relax its strain, separate or take another structure, is untested. Each bulk layer keeps a centre of inversion, so a ferroelectric is calculated unpolarised. The superlattice's free planes can polarise. In five junctions with a titanate, barring their moves in the plane changed the r²SCAN line-up by up to 0.05 eV. Relaxed in the DFT code's r²SCAN, eleven alloys' lattice constants lay from 0.1% below to 0.8% above the interpolated ones, so an alloy's strains can be out by that much. Two B cations in equal amounts are in rock-salt order, whose gap may be far from a random alloy's. The layers share an AO plane at one interface and a BO₂ plane at the other, and the barriers are the mean of the two. Those planes leave no charge even where the cations' valences differ, so any electron gas is left out.", "definitions": "The barrier for electrons is the second layer's conduction edge less the first's, and that for holes is the first's valence edge less the second's. Of the four methods, the last is the result, and the only one that the check against measurements speaks of. The substrate only sets the lattice in the plane. Strain is positive under tension, against a lattice that in an alloy is interpolated linearly between calculated ones.", "barriers_from_the_first_layer_into_the_second_eV": {"r²SCAN": {"electrons": 1.169, "holes": 0.106}, "HSE06": {"electrons": 1.223, "holes": 0.242}, "dielectric-dependent hybrid": {"electrons": 1.251, "holes": 0.298}, "that hybrid with spin–orbit coupling": {"electrons": 1.266, "holes": 0.303}}, "calculated_alignment": "straddling (type I)", "layers": [{"material": "Sr₀.₅Pb₀.₅SnO₃", "is_an_ordered_model_of_an_alloy": true, "strains_along_the_cell_vectors_in_the_plane_percent": [-1.01, -1.01], "principal_strains_in_the_plane_percent": [-1.01, -1.01], "strain_along_the_growth_percent": 0.98, "mean_bonds_A": {"Sn–O": 2.058}, "mean_B_O_B_angles_degrees": {"in the plane": 157.8, "across the plane": 160.8}, "electronic_permittivity_r2scan": 4.72, "share_of_exact_exchange": 0.212, "orbitals_of_the_edges_r2scan": {"valence": {"O 2s": 0.006, "O 2p": 0.736, "Sn 5p": 0.01, "Pb 6s": 0.244}, "conduction": {"O 2s": 0.149, "O 2p": 0.256, "Sn 5s": 0.533, "Sr 5s": 0.016, "Pb 6s": 0.042}}, "gap_eV": {"r²SCAN": 2.309, "HSE06": 2.96, "dielectric-dependent hybrid": 3.365, "that hybrid with spin–orbit coupling": 3.345}, "structure_before_relaxing_A": {"symbols": ["O", "O", "O", "O", "O", "O", "O", "O", "O", "O", "O", "O", "Sn", "Sn", "Sn", "Sn", "Sr", "Pb", "Sr", "Pb"], "cell": [[5.683, 0.0, 0.0], [0.0, 5.683, 0.0], [0.0, 0.0, 8.168616]], "positions": [[1.278675, 1.562825, -0.204215], [4.120175, 1.278675, 0.204215], [1.562825, 4.404325, -0.204215], [4.404325, 4.120175, 0.204215], [0.28415, 0.0, 2.042154], [2.55735, 2.8415, 2.042154], [1.278675, 1.562825, 4.288523], [4.120175, 1.278675, 3.880093], [1.562825, 4.404325, 4.288523], [4.404325, 4.120175, 3.880093], [-0.28415, 0.0, 6.126462], [3.12565, 2.8415, 6.126462], [0.0, 0.0, 0.0], [2.8415, 2.8415, 0.0], [0.0, 0.0, 4.084308], [2.8415, 2.8415, 4.084308], [2.8415, 0.0, 2.042154], [0.0, 2.8415, 2.042154], [2.8415, 0.0, 6.126462], [0.0, 2.8415, 6.126462]]}, "structure_after_relaxing_A": {"symbols": ["O", "O", "O", "O", "O", "O", "O", "O", "O", "O", "O", "O", "Sn", "Sn", "Sn", "Sn", "Sr", "Pb", "Sr", "Pb"], "cell": [[5.683, 0.0, 0.0], [0.0, 5.683, 0.0], [0.0, 0.0, 8.19832]], "positions": [[1.233062, 1.607576, 7.902158], [4.028214, 1.190723, 0.214645], [1.654786, 4.492277, 7.983675], [4.449938, 4.075424, 0.296162], [0.338861, 0.074648, 2.04958], [2.495838, 2.86623, 2.04958], [1.233062, 1.607576, 4.395323], [4.028214, 1.190723, 3.884515], [1.654786, 4.492277, 4.313805], [4.449938, 4.075424, 3.802998], [5.344139, -0.074648, 6.14874], [3.187162, 2.81677, 6.14874], [0.0, -0.0, -0.0], [2.8415, 2.8415, -0.0], [0.0, -0.0, 4.09916], [2.8415, 2.8415, 4.09916], [2.871354, -0.134872, 2.04958], [-0.008557, 2.735797, 2.04958], [2.811646, 0.134872, 6.14874], [0.008557, 2.947203, 6.14874]]}}, {"material": "LaInO₃", "is_an_ordered_model_of_an_alloy": false, "strains_along_the_cell_vectors_in_the_plane_percent": [-2.67, -2.67], "principal_strains_in_the_plane_percent": [-2.67, -2.67], "strain_along_the_growth_percent": 3.12, "mean_bonds_A": {"In–O": 2.152}, "mean_B_O_B_angles_degrees": {"in the plane": 143.5, "across the plane": 146.4}, "electronic_permittivity_r2scan": 4.45, "share_of_exact_exchange": 0.224, "orbitals_of_the_edges_r2scan": {"valence": {"O 2p": 0.926, "In 4d": 0.062, "La 4f": 0.008}, "conduction": {"O 2s": 0.254, "O 2p": 0.153, "In 5s": 0.33, "La 5s": 0.023, "La 6s": 0.226, "La 4f": 0.011}}, "gap_eV": {"r²SCAN": 3.584, "HSE06": 4.425, "dielectric-dependent hybrid": 4.915, "that hybrid with spin–orbit coupling": 4.915}, "structure_before_relaxing_A": {"symbols": ["O", "O", "O", "O", "O", "O", "O", "O", "O", "O", "O", "O", "In", "In", "In", "In", "La", "La", "La", "La"], "cell": [[5.683, 0.0, 0.0], [0.0, 5.683, 0.0], [0.0, 0.0, 8.392257]], "positions": [[1.278675, 1.562825, -0.209821], [4.120175, 1.278675, 0.209821], [1.562825, 4.404325, -0.209821], [4.404325, 4.120175, 0.209821], [0.28413, 0.0, 2.098064], [2.55737, 2.8415, 2.098064], [1.278675, 1.562825, 4.40595], [4.120175, 1.278675, 3.986307], [1.562825, 4.404325, 4.40595], [4.404325, 4.120175, 3.986307], [-0.28413, 0.0, 6.294193], [3.12563, 2.8415, 6.294193], [0.0, 0.0, 0.0], [2.8415, 2.8415, 0.0], [0.0, 0.0, 4.196129], [2.8415, 2.8415, 4.196129], [2.8415, 0.0, 2.098064], [0.0, 2.8415, 2.098064], [2.8415, 0.0, 6.294193], [0.0, 2.8415, 6.294193]]}, "structure_after_relaxing_A": {"symbols": ["O", "O", "O", "O", "O", "O", "O", "O", "O", "O", "O", "O", "In", "In", "In", "In", "La", "La", "La", "La"], "cell": [[5.683, 0.0, 0.0], [0.0, 5.683, 0.0], [0.0, 0.0, 8.514531]], "positions": [[1.130331, 1.707361, 7.992349], [3.971831, 1.134139, 0.522182], [1.711169, 4.548861, 7.992349], [4.552669, 3.975639, 0.522182], [0.609329, 0.204147, 2.128633], [2.232171, 3.045647, 2.128633], [1.130331, 1.707361, 4.779448], [3.971831, 1.134139, 3.735083], [1.711169, 4.548861, 4.779448], [4.552669, 3.975639, 3.735083], [5.073671, -0.204147, 6.385898], [3.450829, 2.637353, 6.385898], [0.0, 0.0, -0.0], [2.8415, 2.8415, -0.0], [0.0, 0.0, 4.257265], [2.8415, 2.8415, 4.257265], [2.923325, -0.258106, 2.128633], [-0.081825, 2.583394, 2.128633], [2.759675, 0.258106, 6.385898], [0.081825, 3.099606, 6.385898]]}}], "superlattice": {"thicknesses_A": {"LaInO₃": 23.4, "Sr₀.₅Pb₀.₅SnO₃": 26.6}, "atoms_held": [1, 3, 6, 8, 11, 14, 17, 20, 23, 26, 29, 31, 34, 36, 39, 42, 45, 48, 51, 53, 56, 59, 63, 66, 70, 73, 76, 79, 82, 85, 89, 92, 95, 98, 102, 105, 108, 111, 115, 118], "structure_before_relaxing_A": {"symbols": ["O", "O", "O", "O", "O", "O", "O", "O", "O", "O", "O", "O", "O", "O", "O", "O", "O", "O", "O", "O", "O", "O", "O", "O", "O", "O", "O", "O", "O", "O", "O", "O", "O", "In", "In", "In", "In", "In", "In", "In", "In", "In", "In", "In", "La", "La", "La", "La", "La", "La", "La", "La", "La", "La", "La", "O", "O", "O", "O", "O", "O", "O", "O", "O", "O", "O", "O", "O", "O", "O", "O", "O", "O", "O", "O", "O", "O", "O", "O", "O", "O", "O", "O", "O", "O", "O", "O", "O", "O", "O", "O", "O", "O", "O", "Sn", "Sn", "Sn", "Sn", "Sn", "Sn", "Sn", "Sn", "Sn", "Sn", "Sn", "Sn", "Sn", "Sr", "Sr", "Sr", "Pb", "Pb", "Pb", "Sr", "Sr", "Sr", "Sr", "Pb", "Pb", "Pb"], "cell": [[5.683, 0.0, 0.0], [0.0, 5.683, 0.0], [0.0, 0.0, 50.0595]], "positions": [[1.130331, 1.707361, 49.537318], [1.130331, 1.707361, 7.992349], [1.130331, 1.707361, 16.50688], [3.971831, 1.134139, 9.036713], [3.971831, 1.134139, 17.551244], [1.711169, 4.548861, 49.537318], [1.711169, 4.548861, 7.992349], [1.711169, 4.548861, 16.50688], [4.552669, 3.975639, 9.036713], [4.552669, 3.975639, 17.551244], [0.609329, 0.204147, 2.128633], [0.609329, 0.204147, 10.643164], [0.609329, 0.204147, 19.157695], [2.232171, 3.045647, 2.128633], [2.232171, 3.045647, 10.643164], [2.232171, 3.045647, 19.157695], [1.130331, 1.707361, 4.779448], [1.130331, 1.707361, 13.293979], [1.130331, 1.707361, 21.80851], [3.971831, 1.134139, 3.735083], [3.971831, 1.134139, 12.249614], [3.971831, 1.134139, 20.764145], [1.711169, 4.548861, 4.779448], [1.711169, 4.548861, 13.293979], [1.711169, 4.548861, 21.80851], [4.552669, 3.975639, 3.735083], [4.552669, 3.975639, 12.249614], [4.552669, 3.975639, 20.764145], [5.073671, 5.478853, 6.385898], [5.073671, 5.478853, 14.900429], [3.450829, 2.637353, 6.385898], [3.450829, 2.637353, 14.900429], [3.450829, 2.637353, 23.41496], [0.0, -0.0, 0.0], [0.0, -0.0, 8.514531], [0.0, -0.0, 17.029062], [2.8415, 2.8415, 8.514531], [2.8415, 2.8415, 17.029062], [0.0, -0.0, 4.257265], [0.0, -0.0, 12.771796], [0.0, -0.0, 21.286327], [2.8415, 2.8415, 4.257265], [2.8415, 2.8415, 12.771796], [2.8415, 2.8415, 21.286327], [2.923325, 5.424894, 2.128633], [2.923325, 5.424894, 10.643164], [2.923325, 5.424894, 19.157695], [5.601175, 2.583394, 2.128633], [5.601175, 2.583394, 10.643164], [5.601175, 2.583394, 19.157695], [2.759675, 0.258106, 6.385898], [2.759675, 0.258106, 14.900429], [0.081825, 3.099606, 6.385898], [0.081825, 3.099606, 14.900429], [0.081825, 3.099606, 23.41496], [1.233062, 1.607576, 25.168378], [1.233062, 1.607576, 33.366698], [1.233062, 1.607576, 41.565018], [4.028214, 1.190723, 25.679185], [4.028214, 1.190723, 33.877505], [4.028214, 1.190723, 42.075825], [4.028214, 1.190723, 0.214645], [1.654786, 4.492277, 25.249895], [1.654786, 4.492277, 33.448215], [1.654786, 4.492277, 41.646535], [4.449938, 4.075424, 25.760702], [4.449938, 4.075424, 33.959022], [4.449938, 4.075424, 42.157342], [4.449938, 4.075424, 0.296162], [0.338861, 0.074648, 27.51412], [0.338861, 0.074648, 35.71244], [0.338861, 0.074648, 43.91076], [2.495838, 2.86623, 27.51412], [2.495838, 2.86623, 35.71244], [2.495838, 2.86623, 43.91076], [1.233062, 1.607576, 29.859863], [1.233062, 1.607576, 38.058183], [1.233062, 1.607576, 46.256503], [4.028214, 1.190723, 29.349055], [4.028214, 1.190723, 37.547375], [4.028214, 1.190723, 45.745695], [1.654786, 4.492277, 29.778345], [1.654786, 4.492277, 37.976665], [1.654786, 4.492277, 46.174985], [4.449938, 4.075424, 29.267538], [4.449938, 4.075424, 37.465858], [4.449938, 4.075424, 45.664178], [5.344139, 5.608352, 23.41496], [5.344139, 5.608352, 31.61328], [5.344139, 5.608352, 39.8116], [5.344139, 5.608352, 48.00992], [3.187162, 2.81677, 31.61328], [3.187162, 2.81677, 39.8116], [3.187162, 2.81677, 48.00992], [-0.0, 0.0, 25.46454], [-0.0, 0.0, 33.66286], [-0.0, 0.0, 41.86118], [2.8415, 2.8415, 25.46454], [2.8415, 2.8415, 33.66286], [2.8415, 2.8415, 41.86118], [2.8415, 2.8415, -0.0], [-0.0, 0.0, 29.5637], [-0.0, 0.0, 37.76202], [-0.0, 0.0, 45.96034], [2.8415, 2.8415, 29.5637], [2.8415, 2.8415, 37.76202], [2.8415, 2.8415, 45.96034], [2.871354, 5.548128, 27.51412], [2.871354, 5.548128, 35.71244], [2.871354, 5.548128, 43.91076], [5.674443, 2.735797, 27.51412], [5.674443, 2.735797, 35.71244], [5.674443, 2.735797, 43.91076], [2.811646, 0.134872, 23.41496], [2.811646, 0.134872, 31.61328], [2.811646, 0.134872, 39.8116], [2.811646, 0.134872, 48.00992], [0.008557, 2.947203, 31.61328], [0.008557, 2.947203, 39.8116], [0.008557, 2.947203, 48.00992]]}, "structure_after_relaxing_A": {"symbols": ["O", "O", "O", "O", "O", "O", "O", "O", "O", "O", "O", "O", "O", "O", "O", "O", "O", "O", "O", "O", "O", "O", "O", "O", "O", "O", "O", "O", "O", "O", "O", "O", "O", "In", "In", "In", "In", "In", "In", "In", "In", "In", "In", "In", "La", "La", "La", "La", "La", "La", "La", "La", "La", "La", "La", "O", "O", "O", "O", "O", "O", "O", "O", "O", "O", "O", "O", "O", "O", "O", "O", "O", "O", "O", "O", "O", "O", "O", "O", "O", "O", "O", "O", "O", "O", "O", "O", "O", "O", "O", "O", "O", "O", "O", "Sn", "Sn", "Sn", "Sn", "Sn", "Sn", "Sn", "Sn", "Sn", "Sn", "Sn", "Sn", "Sn", "Sr", "Sr", "Sr", "Pb", "Pb", "Pb", "Sr", "Sr", "Sr", "Sr", "Pb", "Pb", "Pb"], "cell": [[5.683, 0.0, 0.0], [0.0, 5.683, 0.0], [0.0, 0.0, 50.0595]], "positions": [[1.142784, 1.763956, 49.870076], [1.130331, 1.707361, 7.992349], [1.133371, 1.704124, 16.495051], [3.971831, 1.134139, 9.036713], [3.96741, 1.134663, 17.568326], [1.859708, 4.609879, 49.877741], [1.711169, 4.548861, 7.992349], [1.706599, 4.548048, 16.500536], [4.552669, 3.975639, 9.036713], [4.5508, 3.980304, 17.575469], [0.546329, 0.162608, 2.159973], [0.609329, 0.204147, 10.643164], [0.596254, 0.207826, 19.149829], [2.301869, 2.98438, 2.113842], [2.232171, 3.045647, 10.643164], [2.237729, 3.0443, 19.142993], [1.125111, 1.715153, 4.758956], [1.130331, 1.707361, 13.293979], [1.052454, 1.762268, 21.712394], [3.965062, 1.127131, 3.750573], [3.971831, 1.134139, 12.249614], [3.948469, 1.119785, 20.813033], [1.722332, 4.55269, 4.760342], [1.711169, 4.548861, 13.293979], [1.657966, 4.507815, 21.751061], [4.562903, 3.957767, 3.754168], [4.552669, 3.975639, 12.249614], [4.54661, 3.958755, 20.853722], [5.075116, 5.475263, 6.391254], [5.073671, 5.478853, 14.900429], [3.451595, 2.631705, 6.393413], [3.450829, 2.637353, 14.900429], [3.358054, 2.753024, 23.458986], [0.031575, -0.065152, 0.013468], [0.0, 0.0, 8.514531], [-0.005305, 0.004063, 17.030567], [2.8415, 2.8415, 8.514531], [2.843002, 2.843224, 17.030175], [-0.013597, -0.008423, 4.272319], [0.0, 0.0, 12.771796], [0.009507, 0.004159, 21.278298], [2.856853, 2.841008, 4.272466], [2.8415, 2.8415, 12.771796], [2.808845, 2.830555, 21.279476], [2.890533, 5.453214, 2.122566], [2.923325, 5.424894, 10.643164], [2.909874, 5.426859, 19.175163], [5.619562, 2.565445, 2.141514], [5.601175, 2.583394, 10.643164], [5.601997, 2.592565, 19.19105], [2.758839, 0.254451, 6.386224], [2.759675, 0.258106, 14.900429], [0.082966, 3.094203, 6.385514], [0.081825, 3.099606, 14.900429], [0.065743, 3.098732, 23.32999], [1.201333, 1.651427, 25.068745], [1.233062, 1.607576, 33.366698], [1.233312, 1.609233, 41.562977], [4.022023, 1.193772, 25.785473], [4.028214, 1.190723, 33.877505], [4.034049, 1.200394, 42.076611], [4.000246, 1.230865, 0.492918], [1.606577, 4.44698, 25.122446], [1.654786, 4.492277, 33.448215], [1.653362, 4.49602, 41.632655], [4.47515, 4.060246, 25.794627], [4.449938, 4.075424, 33.959022], [4.448182, 4.081002, 42.150529], [4.461999, 3.997419, 0.552444], [0.387241, 0.039, 27.50231], [0.338861, 0.074648, 35.71244], [0.348893, 0.081934, 43.908311], [2.475856, 2.902403, 27.503832], [2.495838, 2.86623, 35.71244], [2.486536, 2.886265, 43.906302], [1.254868, 1.591719, 29.873049], [1.233062, 1.607576, 38.058183], [1.258134, 1.608284, 46.239946], [4.044969, 1.203073, 29.331868], [4.028214, 1.190723, 37.547375], [4.062341, 1.242431, 45.67398], [1.648912, 4.48214, 29.796852], [1.654786, 4.492277, 37.976665], [1.663724, 4.505991, 46.184742], [4.441202, 4.091624, 29.255016], [4.449938, 4.075424, 37.465858], [4.420466, 4.114322, 45.657521], [5.242612, 5.534008, 23.470175], [5.342852, 5.60944, 31.609534], [5.344139, 5.608352, 39.8116], [5.321839, 5.881747, 47.974753], [3.193453, 2.816759, 31.610198], [3.187162, 2.81677, 39.8116], [3.197543, 2.742437, 48.038875], [-0.014092, 0.029245, 25.466621], [0.0, 0.0, 33.66286], [0.001, 0.000534, 41.860463], [2.861566, 2.841291, 25.457057], [2.8415, 2.8415, 33.66286], [2.837996, 2.847488, 41.863052], [2.824277, 2.852443, 0.038045], [0.0103, 0.004924, 29.559301], [0.0, 0.0, 37.76202], [-0.000714, -0.010914, 45.95391], [2.840032, 2.840702, 29.559458], [2.8415, 2.8415, 37.76202], [2.849714, 2.858244, 45.958785], [2.883642, 5.530908, 27.539928], [2.871354, 5.548128, 35.71244], [2.870987, 5.557789, 43.902467], [5.652484, 2.768217, 27.518209], [5.674443, 2.735797, 35.71244], [5.660279, 2.722998, 43.910845], [2.790217, 0.205244, 23.362519], [2.814973, 0.134658, 31.61838], [2.811646, 0.134872, 39.8116], [2.817632, 0.143711, 47.974203], [0.014136, 2.947896, 31.619019], [0.008557, 2.947203, 39.8116], [0.023382, 2.717537, 48.006244]]}}, "run_times": ["r²SCAN relaxation of a strained layer in the DFT code, 4 runs (20 atoms): 33 to 72 s each on 16 vCPUs (AMD EPYC, Intel Xeon).", "r²SCAN bands and permittivity of a strained layer in the DFT code, 2 runs (20 atoms): 126 to 164 s each on 16 vCPUs (Intel Xeon).", "r²SCAN, HSE06, dielectric-dependent hybrid and spin–orbit levels of a strained layer in the DFT code, 2 runs (20 atoms): 172 to 265 s each on 16 vCPUs (AMD EPYC, Intel Xeon).", "r²SCAN relaxation of the superlattice (120 atoms): 607 s on 16 vCPUs (Intel Xeon)."]}